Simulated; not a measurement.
{"formula": "Y2AuAl6Si4", "space_group": "R-3m", "property": "plasma frequency and Fermi velocity", "method": {"name": "r²SCAN", "program": "The DFT code and BoltzTraP2 26.3.1", "known_error": "In our tests on 28 metals, its plasma frequencies missed the measured ones by 13% in the median and were mostly too high, most of all in the magnets Fe and FeSn, at 1.7 and 2.6 times the measured."}, "notes": ["BoltzTraP2 interpolated the bands from 240 irreducible k-points. The sums over the Fermi surface are at 300 K, without spin–orbit coupling. The plasma frequency is Drude's, unscreened. All electrons are taken to have one mean free path λ, which isn't calculated. Correlations that make electrons heavier are left out."], "values": {"plasma_frequency_eV": 4.07, "rms_fermi_velocity_1e5_m_per_s": 7.6, "resistivity_times_mean_free_path_1e-16_ohm_m2": 23.5, "lowest_plasma_frequency_eV": 1.26, "highest_plasma_frequency_eV": 4.91, "resistivity_times_mean_free_path_along_best_axis_1e-16_ohm_m2": 16.2, "resistivity_times_mean_free_path_along_worst_axis_1e-16_ohm_m2": 211}, "structure": {"cell": {"a": 4.182, "c": 50.526}, "sites": [["Y", "6c", 0, 0, 0.4343], ["Au", "3a", 0, 0, 0], ["Al", "6c", 0, 0, 0.0514], ["Al", "6c", 0, 0, 0.1852], ["Al", "6c", 0, 0, 0.3171], ["Si", "6c", 0, 0, 0.1354], ["Si", "6c", 0, 0, 0.2664]], "relaxed_in": "r²SCAN", "starting_structure": "a calculated one, made by putting other elements into a structure from the Materials Project or the Crystallography Open Database and relaxing it with the learned potential PET-OMat"}, "ground_state": {"method": "r²SCAN", "program": "dft", "energy_above_hull_meV_per_atom": 0, "magnetic_order": "none"}, "notes_on_the_results": {"notes": ["The plasma frequency is 4.91 eV in the ab plane and 1.26 along c, with a root mean square of 4.07. On their own k-mesh, these sums have 0.22 states per eV and atom at the Fermi level.", "The resistivity times λ is 16.2 × 10⁻¹⁶ Ω m² in the ab plane and 211 along c, with a harmonic mean of 23.5."]}, "run_times": {"this_property": ["r²SCAN single point with band energies, 5 runs (13 atoms, 200 k-points): from 7 s (bands at 40 k-points) to 16 s (bands at 320 k-points) on 16 vCPUs (AMD EPYC), summing to 61 s.", "BoltzTraP2, band interpolation and Boltzmann transport, 3 runs (13 atoms, 6 bands): from 5 s (40 irreducible k-points) to 6 s (240 irreducible k-points) on 4 vCPUs (AMD EPYC), summing to 16 s.", "Together these used 17 vCPU-minutes."]}}